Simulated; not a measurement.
{"formula": "Sr3ZnPtO6", "space_group": "R-3c", "property": "point defect", "of": {"defect": "Pt on Zn's site"}, "method": {"name": "HSE06 supercell at one k-point, with the atoms held where r²SCAN left them after a search in PBEsol, and corrected for its size", "program": "VASP 6.6.1, with our DFT code for the band gap and the permittivities, and pydefect 0.10.1 for the correction"}, "notes": ["Charges from +4 to −2 were calculated, in a supercell of 66 atoms whose images lie 9.6 Å apart. There, at one mean-value k-point, away from Γ, VASP relaxed 24 defect structures with PBEsol, and then, with r²SCAN, the best at each charge that the defect held. A relaxation stops, often at its first step in the second functional, once it is predicted to gain under 4 meV more in the first or 8 meV in the second, and that gain is counted. One that runs out of steps may have up to 50 meV left. The size correction (after Kumagai and Oba) uses a static permittivity of 12.9 to 13.5 by axis.", "Where Pt has a partly filled d or f shell, its levels are less sure, since its structures and spins come from semilocal functionals, and a hybrid too can misplace such a shell.", "Each charge's spin was chosen at a k-point that splits degenerate levels, and in PBEsol unless another came close there, so a higher one may be the true one. Only the nearest neighbours are listed, so longer bonds may be left out.", "The remaining notes are on the crystal's structure and ground state.", "In our tests on compounds of Rh, Ir, Pd, Pt or Au with oxygen or a halogen, the gap in r²SCAN was typically 30 to 50% narrower than HSE06's, which may itself be too wide."], "caution": "Some of these results are doubtful; see the notes after them.", "values": {"host_band_gap_eV": 4.39, "stable_charges": [2, 0, -1, -2], "transition_levels": [{"charges": "+2/0", "above_valence_band_eV": 0.55, "below_conduction_band_eV": 3.84}, {"charges": "0/-1", "above_valence_band_eV": 3.3, "below_conduction_band_eV": 1.1}, {"charges": "-1/-2", "above_valence_band_eV": 3.82, "below_conduction_band_eV": 0.57}]}, "structure": {"cell": {"a": 9.602, "c": 11.245}, "sites": [["Sr", "18e", 0.3644, 0, 0.25], ["Zn", "6a", 0, 0, 0.25], ["Pt", "6b", 0, 0, 0], ["O", "36f", 0.0202, 0.1727, 0.3861]], "relaxed_in": "r²SCAN", "starting_structure": "a measured one from the Crystallography Open Database"}, "ground_state": {"method": "r²SCAN", "program": "our DFT code", "energy_above_hull_meV_per_atom": 0, "magnetic_order": "none"}, "notes_on_the_results": {"notes": ["VASP then ran HSE06 on five of the defect's structures and on the perfect cell, with the atoms held. Those are the states that were stable in r²SCAN or might become so, with any other spin that lay lowest in PBEsol but that neither of the two could hold, and the hybrid hasn't tested any other charge. The valence-band top is the perfect cell's highest level, moved by r²SCAN's step from its k-point to the true top, and the gap of 4.4 eV is HSE06's by our DFT code. These values leave out spin–orbit coupling, which narrows the ground state's gap by 0.07 eV.", "As the Fermi level rises through the gap, the defect's charge goes from +2 to 0, then −1, then −2. (+2/0) lies 0.55 eV above the valence-band top and 3.84 eV below the conduction-band bottom. It takes more than one electron at once (negative U), and there the charge +1 lies 0.12 eV higher. (0/−1) lies 3.30 eV above the valence-band top and 1.10 eV below the conduction-band bottom. (−1/−2) lies 3.82 eV above the valence-band top and 0.57 eV below the conduction-band bottom.", "Counting from the valence-band top, the study from r²SCAN's energies, in the same gap, has (+2/+1) at 0.53 eV; (+1/0) at 0.85 eV; (0/−1) at 3.31 eV; (−1/−2) at 3.68 eV.", "At a charge of +2, it has 6 O at 2.09 Å, where Zn had 6 O at 2.19 Å. At a charge of 0, it has 4 O at 2.06 Å, where Zn had 6 O at 2.19 Å (of which 2 O are now 3.03 Å away), and lies 0.8 Å off the site. At a charge of −1, with one unpaired electron and 58% of the atoms' spin on one Pt, it has 4 O at 2.04 to 2.08 Å, where Zn had 6 O at 2.19 Å (of which 2 O are now 3.04 to 3.09 Å away), and lies 0.8 Å off the site. At a charge of −2, it has 2 O at 2.04 Å, where Zn had 6 O at 2.19 Å (of which 4 O are now 2.69 to 3.20 Å away), and lies 1.0 Å off the site.", "In the study in r²SCAN, the last electron at a charge of −1 and −2 is bound hardly more deeply, if at all, than one that traps itself in the perfect crystal, which gains 1.25 eV with its self-interaction avoided. So it may belong or pass to the host, and those charges may not be stable. In such a compound of Pt, HSE06's gap may be too wide as well as too narrow, and the levels' depths err with it."], "on_the_method": {"known_error": "This sort of defect wasn't checked systematically, but donors' levels deeper than 0.1 eV were 0.3 eV from measured ones on average, and anion vacancies' 0.5 eV."}}, "run_times": {"this_property": ["Our DFT code, r²SCAN single point (22 atoms, 32 k-points): 11 s on 4 vCPUs (Intel Xeon).", "Our DFT code, HSE06 single point with band energies (22 atoms, 3×3×3 k-mesh, bands at 2 k-points): 35 s on 16 vCPUs (AMD EPYC).", "Our DFT code, r²SCAN single point with band energies (22 atoms, 80 k-points, bands at 4 k-points): 19 s on 4 vCPUs (Intel Xeon).", "Our DFT code, r²SCAN DFPT Γ-point phonons, permittivity and Born charges with their ground state (22 atoms, 32 k-points, further k-points of its own for the field's response): 57 s on 16 vCPUs (Intel Xeon).", "pydefect, finite-size charge corrections, 27 runs: 1 to 3 s each on 4 vCPUs (AMD EPYC), summing to 67 s.", "Its runs, timed or not, include those on the perfect crystal, and the semilocal search for the defect's structures."]}}